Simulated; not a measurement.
{"formula": "TmFe5P3", "space_group": "Pnma", "property": "electric field gradients and quadrupole couplings", "method": {"name": "r²SCAN", "program": "our DFT code", "known_error": "In our tests on 74 crystals, none a known magnet or with a U, 83 quadrupole couplings lay typically 10% from the measured ones, but small ones can be far off, and in four salts with nearly degenerate d orbitals Fe's Mössbauer splittings were mostly 1.6 to 3 times too large."}, "notes": ["The gradients are for atoms at rest. Vzz is the tensor's principal value of largest size. A site's number counts its element's sites in the structure's order.", "The gradients are those of the magnetic state, whose order, uneven filling of the orbitals or slight distortion can give a site a gradient or an asymmetry that the structure's symmetry forbids. Where it makes a site's atoms differ, the largest is given.", "In our tests on five metals of lanthanides with 4f in the core, each relaxed in both codes, our DFT code's and VASP's gradients at atoms other than the lanthanide and Pt differed by up to a quarter, and small ones and their asymmetries by more.", "The remaining notes are on the crystal's structure and ground state.", "Tm is calculated as trivalent, with its 4f electrons held in the core, so their moment and levels are left out. Its PAW file is pslibrary's, regenerated with an added f projector that was set by agreement with VASP.", "r²SCAN puts the magnetic metals Cr, Fe and Co too low in energy beside many of their compounds, so one that has been made can seem unstable, most of all where that element is among its competing phases.", "r²SCAN can give a metal moments that are too large, or that the real one lacks, and can choose the wrong order."], "caution": "Some of these results are doubtful; see the notes after them.", "structure": {"cell": {"a": 12.233, "b": 3.598, "c": 10.688}, "sites": [["Tm", "4c", 0.2079, 0.25, 0.0865], ["Fe", "4c", 0.1833, 0.25, 0.7888], ["Fe", "4c", 0.1904, 0.25, 0.3799], ["Fe", "4c", 0.4348, 0.25, 0.963], ["Fe", "4c", 0.4763, 0.25, 0.2203], ["Fe", "4c", 0.4958, 0.25, 0.5891], ["P", "4c", 0.1169, 0.25, 0.5877], ["P", "4c", 0.3781, 0.25, 0.761], ["P", "4c", 0.3793, 0.25, 0.4126]], "relaxed_in": "r²SCAN", "starting_structure": "a calculated one from the Materials Project"}, "values": {"sites": {"Tm": {"Vzz_1e21_V_per_m2": null}, "Fe1": {"Vzz_1e21_V_per_m2": -1.11, "asymmetry": 0.48, "Vzz_axis": "along c"}, "Fe2": {"Vzz_1e21_V_per_m2": -1.15, "asymmetry": 0.58, "Vzz_axis": "at 51° to its shortest bond (to P)"}, "Fe3": {"Vzz_1e21_V_per_m2": -1.43, "asymmetry": 0.32, "Vzz_axis": "at 61° to its shortest bond (to P)"}, "Fe4": {"Vzz_1e21_V_per_m2": -6.04, "asymmetry": 0.12, "Vzz_axis": "towards a neighbouring P"}, "Fe5": {"Vzz_1e21_V_per_m2": 1.81, "asymmetry": 0.5, "Vzz_axis": "along b"}, "P1": {"Vzz_1e21_V_per_m2": -1.62, "asymmetry": 0.6}, "P2": {"Vzz_1e21_V_per_m2": -1.86, "asymmetry": 0.69}, "P3": {"Vzz_1e21_V_per_m2": 0.86, "asymmetry": 0.06}}}, "ground_state": {"method": "r²SCAN", "program": "our DFT code", "energy_above_hull_meV_per_atom": 8, "magnetic_order_without_4f_moments": "antiferromagnetic"}, "notes_on_the_results": {"notes": ["In 10²¹ V/m², Vzz comes out as −2.84 (asymmetry 0.70) at Tm. That isn't given as a value, since the 4f electrons are frozen as a round shell, which leaves out their own gradient.", "By Löwdin's projections, Fe3's d orbitals hold 6.92 electrons, and dxy + dx²−y² − (dxz + dyz)/2 − dz² is −0.10, with z along the axis of Vzz; Fe4's d orbitals hold 6.70 electrons, and dxy + dx²−y² − (dxz + dyz)/2 − dz² is −0.19, with z along the axis of Vzz; Fe5's d orbitals hold 6.84 electrons, and dxy + dx²−y² − (dxz + dyz)/2 − dz² is +0.05, with z along the axis of Vzz. These counts move charge from anions to cations, so they compare only between sites with like neighbours, and to about 0.03 electron. A positive imbalance makes Vzz more positive, but uneven p orbitals, which aren't counted, often outweigh it.", "At P1, P2 and P3, a coarser mesh of k-points may change the gradient by up to a quarter, or by 0.04 × 10²¹ V/m² where it is small."]}, "run_times": {"this_property": ["Our DFT code, r²SCAN single point with electric field gradients, 2 runs (36 atoms, spin-polarised): 2.1 min (108 k-points) and 4.2 min (240 k-points) on 16 vCPUs (AMD EPYC).", "Our DFT code, r²SCAN single point (36 atoms, 180 k-points, spin-polarised): 3.2 min on 16 vCPUs (AMD EPYC).", "Together these used 2.6 vCPU-hours."]}}